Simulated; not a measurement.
{"formula": "Tl3MoCl7", "space_group": "Cm", "property": "magnetic ground state among collinear orders", "method": {"name": "r²SCAN+U+rVV10 (U = 2.7 eV on Mo)", "program": "dft", "known_error": "On oxides and halides with a U in our tests, it told rightly whether a magnet has a net moment or is an antiferromagnet in 158 of 184, missed measured ordered moments by 0.3 μB on average, and gave an order to 10 of 11 that really have none. Its competing phases and elements may have used any of our builds. Put on one zero, their energies agreed within 0.13 meV per atom in nine of ten, but about one magnetic run in fifty ended in another state."}, "notes": ["The moments are spins alone, and a site's is that within a sphere whose radius is about 0.4 of its atom's shortest bond. That holds only a third to three quarters of a 4d or 5d ion's spin.", "The values with spin–orbit coupling rest on a further run, with no atom moved and the spins started along c. All the others leave it out."], "caution": "Some of these results are doubtful; see the notes after them.", "structure": {"cell": {"a": 10.818, "b": 9.017, "c": 8.213, "beta": 124.11}, "sites": [["Tl", "2a", 0, 0, 0], ["Tl", "4b", 0.0084, 0.2956, 0.5444], ["Mo", "2a", 0.5014, 0, 0.0356], ["Cl", "2a", 0.3285, 0, 0.1356], ["Cl", "2a", 0.6796, 0, 0.942], ["Cl", "2a", 0.9721, 0, 0.6279], ["Cl", "4b", 0.1388, 0.3069, 0.2635], ["Cl", "4b", 0.3549, 0.184, 0.7873]], "relaxed_in": "r²SCAN+U+rVV10 (U = 2.7 eV on Mo)", "starting_structure": "a calculated one from the Alexandria database"}, "values": {"magnetic_order": "antiferromagnetic", "kind_of_order_is_decided_in_this_method": true, "net_moment_μB_per_formula_unit": 0.0, "site_moments_μB": {"Mo": [1.47, -1.47]}, "with_spin_orbit": {"sizes_of_spin_moments_μB": {"Mo": 1.47}}, "without_it_on_the_same_k_points": {"sizes_of_spin_moments_μB": {"Mo": 1.47}}, "list_of_orders": [{"order": "the ground state's order (spins opposed in none of the Mo–Mo pairs at 7.04 Å and all at 8.20 Å)", "energy_meV_per_magnetic_atom": -1.9}, {"order": "spins opposed in half of the Mo–Mo pairs at 7.04 Å and half at 8.20 Å", "energy_meV_per_magnetic_atom": -1.4}, {"order": "parallel spins", "energy_meV_per_magnetic_atom": 0}, {"order": "spins opposed in all of the Mo–Mo pairs at 7.04 Å and none at 8.20 Å", "energy_meV_per_magnetic_atom": 0.5}]}, "ground_state": {"method": "r²SCAN+U+rVV10", "program": "dft", "energy_above_hull_meV_per_atom": 81}, "notes_on_the_results": {"notes": ["By their coarse meshes of k-points, the list's energies can be several meV off.", "The crystal's relaxation moved far from the starting structure.", "Spins are parallel out to 7.04 Å, and opposed in all of the Mo–Mo pairs at 8.20 Å and in none at 9.02 Å. The spins form alternating (001) layers, 6.8 Å apart. With its spins parallel, the net moment is 2.00 μB per formula unit, which counts the spin outside the spheres too.", "This is the lowest state found from six collinear starts. The list's distances and energies, per Mo, are from rougher runs with fewer k-points, on the structure relaxed from parallel spins. With the two compared states relaxed and with the full k-points, this state lies 1.8 meV per Mo below parallel spins. The list leaves out further states, from +1.1 up.", "The electrons with a U may settle in several states, and this is the lowest that a search found in this cell. A run that starts from free atoms' orbitals, with high parallel spins, ends instead in another insulating state. That lies 3 meV per atom above the lowest state that a search of the orbitals finds, with both on a starting guess that a learned potential had relaxed and DFT hadn't.", "The gap in r²SCAN+U+rVV10 may be too narrow, but a U on Mo or W can also open a gap in a crystal that is really a metal."]}}